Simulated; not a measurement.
{"formula": "CsPrS2", "space_group": "R-3m", "property": "Seebeck coefficient against doping and temperature", "of": {"carriers": "electrons"}, "method": {"name": "Boltzmann equation at a constant relaxation time, on HSE06's bands without spin–orbit coupling, as our own script fitted them to its levels and r²SCAN's", "program": "Our DFT code and BoltzTraP2 26.3.1", "known_error": "In our only tests with gaps over 1 eV in r²SCAN, on three oxides and TiCoSb, whose gaps reach 2.2 eV, it fell short of all 14 measured coefficients, typically by a third. Those tests were with spin–orbit coupling. Our checks add no k-points between the lines that a note describes, so a value can occasionally be off by several times what they show, above all where many bands cross near an edge, as in a supercell."}, "notes": ["Each mass is that of one parabolic band with as many electrons and the same conductivity or Seebeck coefficient.", "The values without an axis are for grains of all orientations side by side.", "While one sign of carrier conducts, the coefficient depends on how the relaxation time changes with energy, and not on its length. The second set of values has scattering in proportion to the density of states, which in doped crystals missed measurements by more, nearly always falling short, and sometimes had the wrong sign.", "The highest power factor is sought among the dopings of 10¹⁷ to 10²¹ per cm³ that give the coefficient the carriers' own sign, and leave the Fermi level within 0.5 eV of the gap.", "Doping only moves the Fermi level in the static crystal's bands, which is crude at 10²¹ per cm³. Phonon drag and polarons are left out, and whether the crystal can be so doped or so heated isn't calculated.", "The remaining notes are on the crystal's structure and ground state.", "Pr is calculated as trivalent, with its 4f electrons held in the core, so their moment and levels are left out. Its PAW file is pslibrary's, regenerated with an added f projector that was set by agreement with VASP.", "The gap in r²SCAN+rVV10 is usually too narrow, but the 4f levels that are left out, above all Pr's and Tb's, can really lie inside a wide gap, and make the real one narrower still."], "caution": "Some of these results are doubtful; see the notes after them.", "values": {"net_doping_per_cm3": [1e+18, 1e+19, 1e+20, 1e+21], "seebeck_coefficient_microvolt_per_K": {"300 K": [-519, -322, -143, -38], "600 K": [-610, -412, -221, -73], "900 K": [-663, -465, -271, -105]}, "seebeck_coefficient_with_scattering_by_density_of_states_microvolt_per_K": {"300 K": [-474, -278, -107, -20], "600 K": [-561, -364, -176, -41], "900 K": [-612, -414, -221, -63]}, "seebeck_coefficient_by_axis_microvolt_per_K": {"a": {"300 K": [-519, -323, -143, -39], "600 K": [-611, -413, -222, -76], "900 K": [-666, -468, -273, -109]}, "c": {"300 K": [-518, -321, -141, -35], "600 K": [-606, -409, -217, -66], "900 K": [-656, -458, -263, -90]}}, "conductivity_over_relaxation_time_1e18_per_ohm_m_s": {"300 K": [0.056, 0.56, 5.5, 49], "600 K": [0.054, 0.54, 5.3, 49], "900 K": [0.052, 0.52, 5.1, 47]}, "conductivity_over_relaxation_time_by_axis_1e18_per_ohm_m_s": {"a": {"300 K": [0.061, 0.61, 6.0, 55], "600 K": [0.059, 0.59, 5.9, 55], "900 K": [0.057, 0.57, 5.7, 54]}, "c": {"300 K": [0.046, 0.45, 4.5, 38], "600 K": [0.043, 0.43, 4.3, 37], "900 K": [0.041, 0.41, 4.0, 35]}}, "fermi_level_above_the_conduction_band_bottom_eV": {"300 K": [-0.09, -0.03, 0.05, 0.28], "600 K": [-0.24, -0.12, 0.02, 0.27], "900 K": [-0.41, -0.23, -0.03, 0.25]}, "conductivity_mass_in_electron_masses": {"300 K": [0.51, 0.51, 0.51, 0.57], "600 K": [0.52, 0.52, 0.53, 0.58], "900 K": [0.54, 0.54, 0.55, 0.6]}, "seebeck_mass_in_electron_masses": {"300 K": [1.2, 1.2, 1.2, 1.3], "600 K": [1.2, 1.2, 1.2, 1.3], "900 K": [1.2, 1.2, 1.2, 1.3]}, "highest_power_factor_over_relaxation_time_1e10_W_per_m_K2_s": {"300 K": 11, "600 K": 31, "900 K": 54}, "doping_at_that_power_factor_per_cm3": {"300 K": 1e+20, "600 K": 3e+20, "900 K": 6e+20}, "seebeck_coefficient_at_that_power_factor_microvolt_per_K": {"300 K": -132, "600 K": -134, "900 K": -140}, "gap_of_these_bands_eV": 3.01}, "structure": {"cell": {"a": 4.242, "c": 24.194}, "sites": [["Cs", "3a", 0, 0, 0], ["Pr", "3b", 0, 0, 0.5], ["S", "6c", 0, 0, 0.23]], "relaxed_in": "r²SCAN+rVV10", "starting_structure": "a calculated one from the Materials Project"}, "ground_state": {"method": "r²SCAN+rVV10", "program": "our DFT code", "energy_above_hull_meV_per_atom": 0, "magnetic_order_without_4f_moments": "none"}, "notes_on_the_results": {"notes": ["The bands are r²SCAN's, corrected by a fit to HSE06's own levels at 56 k-points. Near the edges the fit misses a point that is left out of it by about 1 meV, on average.", "The bands have a gap of 3.01 eV, against a gap of 2.46 eV in r²SCAN. The 4f electrons of Pr are held in the core. That leaves out their moments, which would scatter the carriers, and their levels, which may lie in the gap and trap them.", "Within 0.3 eV of their bottom, the conduction bands have minima at the zone-boundary point k = (0, 0.5, 1) (3 valleys). Here k is in the reciprocal axes of the conventional cell. Valleys with a barrier of under 15 meV between them count as one. Where two bands cross, the interpolation can make the crossing look like a valley.", "These bands leave out spin–orbit coupling, which our DFT code can't give with the PAW files that we made to hold 4f in the core. It would change the coefficient wherever it splits or moves a band's edge. In VASP's r²SCAN, the bands have a gap of 2.42 eV with it, and a gap of 2.48 eV without.", "The sums count the calculated bands' states within 1.2 eV of the band edges, with BoltzTraP2's limit on the Fermi function's argument (fd._FD_XMAX) set to 60. For the second set, our script finds the mean squared velocity at each energy in bins of 0.005 meV, on up to eight randomly shifted k-meshes.", "BoltzTraP2 interpolated the bands from 1,463 k-points that symmetry leaves distinct, and misses further points near the edges by about 1 meV. The crystal's lattice planes lie up to 8.1 Å apart, so each k-point near a band edge was put on a line of 16 across the zone, at right angles to those planes. As a check, the sums were repeated with lines of half as many, and with a Fourier series that is smoother from one line to the next, each time with other random shifts. That changes the given tables of Seebeck coefficients and conductivities by 1% or less, with a coefficient's size taken as at least 86 μV/K and at most 500."]}, "run_times": {"this_property": ["Our DFT code, r²SCAN single point, 2 runs (4 atoms): 6 s (81 k-points) and 9 s (392 k-points) on 4 vCPUs (Intel Xeon).", "Our DFT code, r²SCAN single point with band energies, 7 runs (4 atoms, 81 k-points): from 6 s (bands at 50 k-points) to 25 s (bands at 175 k-points) on 4 vCPUs (Intel Xeon), summing to 80 s.", "Gaussian-process model of a hybrid's correction to the bands, 3 runs: 1 to 2 s each on 4 vCPUs (AMD EPYC), summing to 5 s.", "Our DFT code, HSE06 single point with band energies, 2 runs (4 atoms, 49 k-points, light settings): 60 s (bands at 28 k-points) and 78 s (bands at 20 k-points) on 16 vCPUs.", "Our DFT code, r²SCAN single point with band energies, 5 runs (4 atoms, 81 k-points): from 12 s to 13 s (both of those: bands at 236 k-points) on 16 vCPUs (Intel Xeon), summing to 61 s.", "BoltzTraP2, band interpolation and Boltzmann transport, 3 runs (4 atoms, 4 bands): from 19 s to 29 s (both of those: 1,463 irreducible k-points) on 4 vCPUs (AMD EPYC), summing to 68 s.", "BoltzTraP2, band interpolation and search for valleys (4 atoms, 4 bands, 291 irreducible k-points): 7 s on 4 vCPUs (AMD EPYC).", "Together these used 65 vCPU-minutes."]}}